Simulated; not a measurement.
{"formula": "Ca4Ir3", "space_group": "C2/c", "property": "relaxed structure and formation energy", "method": {"name": "r²SCAN", "program": "dft", "known_error": "On alloys and other crystals with few anions or none in our tests, it missed measured formation enthalpies by 0.05 eV per atom and volumes by 1.5% on average. Its competing phases and elements may have used any of our builds. Put on one zero, their energies agreed within 0.13 meV per atom in nine of ten, but about one magnetic run in fifty ended in another state."}, "notes": ["A learned potential took the relaxation's first steps, and DFT finished it. No distortion of lower symmetry was looked for, except any that an order of spins or orbitals brings, so the crystal may be unstable against one.", "The values with spin–orbit coupling rest on a further run, with no atom moved. All the others leave it out.", "The hull is built from a list of measured and predicted phases of these elements, in the same method. Most of those were relaxed by a learned potential and then loosely by DFT, which in a few left the potential's cell as it was.", "In our tests the cohesive energies of 22 transition metals missed by 0.4 eV per atom on average, and a compound carries its elements' errors in proportion.", "The states at the Fermi level are averaged over about 0.1 eV.", "A label such as Ca1 counts that element's sites, in the structure's order.", "The formation energy is relative to fcc Ca and fcc Ir.", "Our list of phases has no other structure of this formula, so none was compared."], "values": {"formation_energy_eV_per_atom": -0.421, "energy_above_hull_meV_per_atom": 0, "cohesive_energy_eV_per_atom": 4.66, "band_gap_eV": 0.0, "states_at_fermi_level_per_eV_per_atom": 0.5, "unenhanced_sommerfeld_coefficient_mJ_per_K2_per_mol_of_atoms": 1.18, "density_g_per_cm3": 7.03, "volume_Å3_per_atom": 24.86, "magnetic_order": "none", "formation_energy_with_spin_orbit_eV_per_atom": -0.412, "band_gap_with_spin_orbit_eV": 0.0, "states_at_fermi_level_with_spin_orbit_per_eV_per_atom": 0.47, "dimensions_of_bonding": 3, "is_polar": false, "nearest_neighbours_Å": {"Ir–Ir": 2.47, "Ca–Ir": 2.83}, "neighbours": {"Ca1": "6 Ir at 2.96 to 3.41 Å and 7 Ca at 3.51 to 3.72 Å", "Ca2": "5 Ir at 2.83 to 3.15 Å and 7 Ca at 3.58 to 3.72 Å", "Ir1": "2 Ir at 2.47 Å (167° apart) and 8 Ca at 2.99 to 3.41 Å", "Ir2": "2 Ir at 2.47 and 2.49 Å (130° apart) and 7 Ca at 2.83 to 3.33 Å"}, "lowest_mixture_of_other_formulas": [{"formula": "Ca5Ir2", "space_group": "C2/c", "share_of_atoms": 0.625, "formation_energy_eV_per_atom": -0.347, "structure_is_from": "Alexandria"}, {"formula": "CaIr2", "space_group": "P6_3/mmc", "share_of_atoms": 0.375, "formation_energy_eV_per_atom": -0.545, "structure_is_by_analogy": true}], "energy_above_that_mixture_meV_per_atom": 0}, "structure": {"cell": {"a": 9.291, "b": 6.875, "c": 11.282, "beta": 105.04}, "sites": [["Ca", "8f", 0.0464, 0.2437, 0.4811], ["Ca", "8f", 0.2054, 0.4347, 0.7821], ["Ir", "4e", 0, 0.9366, 0.25], ["Ir", "8f", 0.2111, 0.1052, 0.9332]], "relaxed_in": "r²SCAN", "before_relaxation": {"source": "a guess, made by putting other elements into another crystal's structure, and relaxing or resizing it with learned potentials", "space_group": "C2/c", "cell": {"a": 9.197, "b": 6.949, "c": 11.23, "beta": 105.22}, "sites": [["Ca", "8f", 0.0459, 0.2441, 0.4793], ["Ca", "8f", 0.2074, 0.4328, 0.7809], ["Ir", "4e", 0, 0.9254, 0.25], ["Ir", "8f", 0.2129, 0.1051, 0.9346]]}}, "notes_on_the_results": {"notes": ["The relaxed crystal is itself among the listed phases, one built by analogy with a form of Ca₄Rh₃.", "No lower state came from starting with parallel or opposed spins."]}, "run_times": {"relaxation_and_ground_state": ["The learned potential PET-MAD, first guess at the structure, which DFT may not use (14 atoms): 12 s on 4 vCPUs (AMD EPYC).", "r²SCAN single point, 2 runs (14 atoms): 15 s (108 k-points, light settings) and 22 s (30 k-points, spin-polarised) on 4 vCPUs (AMD EPYC).", "r²SCAN single point, 9 runs: from 12 s to 24 s (both of those: 14 atoms, 108 k-points, spin-polarised, light settings) on 16 vCPUs (AMD EPYC), summing to 2.6 min.", "r²SCAN relaxation (14 atoms, 120 k-points, 7 steps): 22 s on 16 vCPUs (AMD EPYC).", "r²SCAN single point with band energies (14 atoms, 147 k-points, bands at 193 k-points): 17 s on 16 vCPUs (AMD EPYC).", "r²SCAN single point with density of states (14 atoms, 75 k-points, 600-point k-mesh for the density of states): 15 s on 16 vCPUs (AMD EPYC).", "r²SCAN+SOC single point with density of states (14 atoms, 75 k-points, 600-point k-mesh for the density of states): 47 s on 16 vCPUs (AMD EPYC).", "Together these used 71 vCPU-minutes."]}}